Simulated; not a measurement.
{"film": "amorphous In–Ga oxide (In:Ga = 1:1)", "defect": "one H in an oxygen vacancy", "series": "Single H atoms in oxygen vacancies in amorphous In–Ga oxide (In:Ga = 1:1), from site to site", "method": "Plane-wave PAW DFT in our DFT code, at the one k-point (¼, ¼, ¼) and at the film's own fixed lattice. r²SCAN found the structures, with the middle of a smooth cutoff at 330 eV in the searches and then at 540 eV. HSE06, DD-PBE0 and HISS are single points at those structures, at 510 eV. DD-PBE0 has 1/ε∞ = 0.275 of exact exchange, by the film's calculated ε∞, and HISS is a double range-separated hybrid. An even number of electrons was relaxed without spin, and then tested for a lower magnetic state in r²SCAN, but in the hybrids only at saddles with a narrow gap. \"HSE06, relaxed\" is no single point, but has each structure converged again in HSE06. At each charge DFT relaxed starting structures about the site, and for a full shell that stayed there a learned potential proposed more. The lowest form at the site was taken, which needn't be the lowest in the cell. Where hops were searched, it then settled, step by step, into any lower minimum that it reaches with its electrons kept, either over less than 0.2 eV or, if that minimum is no hop away, by a way no higher than its lowest hop. Values are for the settled form unless they say otherwise. Only forms with the H on metal were searched, and a hydroxyl beside trapped electrons may lie lower. Further electrons count as the defect's if a metal within 4.2 Å of the H has a good share of them, so their trap may be a new bond beside it. Some starts at −1 moved metals or an O by 1 to 3 Å to make room for one, and how fast such a form arises is unknown. The learned potential followed up only the first round of those starts, and only where that gave a new or lower form. A formation energy has the Fermi level at the conduction edge, counts O from ½O₂ and H from ½H₂ at rest, and has Kumagai and Oba's correction for a charge's images. A level (q/q′) is the Fermi level at which those charges tie. Levels are counted from the same method's conduction edge in the perfect cell, with its atoms at rest, so a negative one is in the gap and a positive one in the band. That edge is at Γ, from a 2×2×2 mesh. Electrons that spread over more than a quarter of the atoms are the band's, and give no value. Atoms' shares and charges, lengths and harmonic wavenumbers are r²SCAN's. A free energy adds the ideal gas and three modes for each atom that comes or goes, and no other change in the film's vibrations or edges. To see whether the glass itself had relaxed, each full shell's form was undone, with any missing O put back in the best of up to 25 holes. A form one hop away wasn't, and may include such a gain. It's the end of one of the lowest few hops, and others may end lower. In, Ga and Zn count as bonded to O within 2.65, 2.35 and 2.5 Å, and to H within 2.45, 2.2 and 2.25. A bond to O is broken or made if it passes that by 0.15 Å on both sides. Coordinates are in Å from the O, the vacant site, the H or the middle of two H.", "film's_making": "The film is modelled by 8 cubic, periodic and stoichiometric cells of 180 atoms, with no surface and no hydrogen of their own. A learned potential cooled each from a melt, at 10 K/ps from 1,900 to 700 K, at no pressure. r²SCAN relaxed the cells to zero pressure, though a cube keeps a shear stress of about 1 GPa, and aged them: it put a vacancy (neutral, and +2) or a proton at each O, or a hydride beside each metal atom, relaxed, undid that and relaxed again, and kept any form that was over 0.04 eV lower with no O–O or metal–metal bond. A wider search can still find lower ones. A sputtered or ALD film isn't made so, and its structure may differ.", "known_errors": "At 34 sites r²SCAN's search was repeated with twice the effort and another seed. Of their 60 forms, 49 kept their energy within 0.05 eV. Seven came out lower, by up to 0.4 eV (about 30% of r²SCAN's gap), and four higher, by up to 0.75. Forms in five compositions were relaxed again in cells eight times as large, in r²SCAN at the lower cutoff and with no new search. Some bare vacancies then gave their electrons to the band, and fell by 0.4 to 1.5 eV (30% of r²SCAN's gap or more), so the small cell can hold forms that a film wouldn't. They were all three neutral ones whose filled level lay within 0.3 eV of the conduction edge, three of 13 from there to 0.7, and seven of nine at +1 within 0.6, but none of 13 deeper forms. With electrons kept at the defect, 39 levels moved by 0.05 eV (root mean square; 4% of that gap), and 81 formation energies by 0.06, but 20 others, in which more than five atoms move over 0.5 Å, by 0.18 (15%). At the same structures, 16 r²SCAN levels differed in VASP by 0.04 eV, and 40 formation energies by 0.07 (root mean squares; 3 and 5% of the gap). From each method's conduction edge, 29 levels lay on average 0.57 eV higher in r²SCAN than in the RPA with G₀W₀'s edge, and 0.40 higher in HSE06 (19 and 14% of G₀W₀'s gap). DD-PBE0's and HISS's differed from the RPA's by 2 and 5% of it (root mean squares), though their gaps are 17% wider. Those tests were made before starts that rearrange the film were added at −1. With about twice the starts, that form's energy then stayed within 0.05 eV at 11 of 16 sites, fell at two, by up to 0.7 eV (about half of r²SCAN's gap), and rose at three, by up to 0.5. In cells eight times as large, 20 forms with two electrons trapped beside one H were relaxed again too. Five of the nine whose filled level lay over r²SCAN's conduction edge or within 0.3 eV of it gave them to the band, but none of 11 deeper ones. With their electrons kept, their levels moved by 0.05 eV (root mean square; 3% of r²SCAN's gap). ", "lab_check": "We found no measured thermodynamic level or formation energy of this defect in an amorphous film, so those and their trends with composition are unchecked. In crystalline ZnO, r²SCAN makes H on an O site a shallow donor, as is observed. Five of hydrogen's harmonic wavenumbers in crystalline ZnO and In₂O₃ were 5.3% from measured ones in r²SCAN (root mean square, with the stretches' anharmonicity taken out), which just misses our bar of 5%. This defect's two were 8% low and 5% high. HSE06's gap of amorphous InGaZnO₄ is 21% under measured ones, and DD-PBE0's and HISS's are 8 to 9% over.", "cell": {"atoms": "In36 Ga36 O108", "side_Å": 13.2, "film's_density_g/cm³": 6.02}, "site": "cell 3, site 88 (In4), an O that was chosen at random, apart from its cell's others", "that_O_in_the_perfect_film": {"its_metals_(and_how_many_O_each_has)": "In at 2.14 Å (5 O), In at 2.18 Å (5 O), In at 2.23 Å (6 O), In at 2.27 Å (6 O)", "Bader_charge_e": -1.28, "electron's_potential_energy_over_the_mean_at_O_eV": -0.12, "atoms_within_3.5_Å_xyz": "O 0.00 0.00 0.00; In 1.34 0.26 1.65; In -0.43 1.91 -0.95; In 0.67 -1.15 -1.79; In -2.10 -0.86 -0.08; O -0.30 1.22 2.55; O -1.23 -1.87 -1.76; O -2.42 1.10 -1.07; O 0.15 0.87 -2.80; O 2.52 -0.11 -1.55; O 2.80 -1.19 1.15; O 2.63 1.93 0.76; O -0.20 3.35 0.65; O -2.14 -2.40 1.33"}, "cell's_gap_eV": {"r²SCAN": 1.75, "HSE06": 2.8, "DD-PBE0": 3.75, "HISS": 3.79, "HSE06, relaxed": 2.83}, "calculated_static_permittivity_in_the_correction": 12.9, "charges": [{"charge": "+1", "starting_structures": "28", "hydrogen_is": "H on metal", "hydrogen": [{"nearest_O_Å": 2.612, "its_metals": "In at 1.91 Å (5 O), In at 2.13 Å (5 O), In at 2.44 Å (5 O)", "Bader_charge_e": -0.49}], "from_the_chosen_site_Å": 0.73, "film's_change": {"furthest_move": "In by 1.26 Å", "move_over_0.5_Å": "4 In and 2 O", "bonds_broken": "3 In–O", "bonds_made": "3 In–O"}, "atoms_within_3.5_Å_xyz": "H 0.00 0.00 0.00; In 0.77 -0.01 1.75; In 0.45 -0.38 -2.05; In -2.41 -0.21 -0.30; O -0.61 1.69 1.90; O -1.42 -1.12 -1.97; O 2.66 -0.55 1.00; O 2.38 0.57 -1.75; O 0.83 -2.56 1.42; O 1.68 -2.08 -1.46; O 0.22 1.78 -2.54; O -2.34 -1.72 1.12; In 0.55 2.97 -0.87; O -2.37 1.75 -1.12; O -0.66 -0.64 3.33", "H's_wavenumbers_cm⁻¹": [1294, 751, 588], "formation_energy_eV": {"r²SCAN": 3.56, "HSE06": 3.57, "DD-PBE0": 4.01, "HISS": 4.31, "HSE06, relaxed": 3.6}, "of_which_the_images'_correction_in_r²SCAN_eV": 0.11, "a_lower_form_one_hop_away": {"hop": "from H on metal to a hydroxyl", "barrier_in_r²SCAN_eV": 1.27, "formation_energy_eV": {"r²SCAN": 3.07, "HSE06": 2.92, "DD-PBE0": 3.38, "HISS": 3.8, "HSE06, relaxed": 2.97}}, "to_add_for_a_free_energy_eV": {"note": "Those two gases can't be in equilibrium together. In H₂, water sets a far lower potential for O, which wasn't calculated."}}, {"charge": "0", "starting_structures": "11, of which 11 gave electrons to the conduction band", "no_form": "r²SCAN found none here, and the hybrids weren't tried."}, {"charge": "−1", "starting_structures": "74, of which 43 gave electrons to the conduction band, 2 trapped their charge elsewhere in the film and 3 went to another place or bonding", "hydrogen_is": "H on metal", "hydrogen": [{"nearest_O_Å": 2.643, "its_metals": "In at 1.86 Å (4 O), In at 1.97 Å (5 O)", "Bader_charge_e": -0.46}], "trapped_electrons": {"of_the_highest_filled_level": "In with 4 O has 21% (and gains 0.60 e), In with 4 O has 16% (and gains 0.50 e)", "closest_of_those_metals": "In–In at 2.87 Å, against 3.55 in the perfect film"}, "from_the_chosen_site_Å": 1.3, "film's_change": {"furthest_move": "O by 1.02 Å", "move_over_0.5_Å": "1 O and 2 In", "bonds_broken": "1 In–O", "bonds_made": "2 In–O"}, "atoms_within_3.5_Å_xyz": "H 0.00 0.00 0.00; In -1.83 0.36 0.08; In 0.94 -0.06 -1.73; O -0.99 0.00 -2.45; O -1.94 -1.17 1.54; In 1.69 1.75 1.56; O 2.11 -1.72 -1.17; O 1.25 -2.23 1.69; O -1.78 2.38 -0.75; O 2.72 1.05 -1.40; In 0.41 3.17 -0.57; O 3.09 0.11 1.21; O -0.97 -3.24 -0.22; O 0.60 2.22 -2.64", "H's_wavenumbers_cm⁻¹": [1332, 1001, 583], "trapped_electrons'_Kohn–Sham_level_eV": {"r²SCAN": -0.12, "HSE06": -0.64, "DD-PBE0": -1.46, "HISS": -1.11, "HSE06, relaxed": -0.76}, "formation_energy_eV": {"r²SCAN": 5.12, "HSE06": 4.71, "DD-PBE0": 4.36, "HISS": 4.77, "HSE06, relaxed": 4.66}, "of_which_the_images'_correction_in_r²SCAN_eV": 0.1, "to_add_for_a_free_energy_eV": {"for its H, against 0.05 bar of H₂": {"100 °C": 0.3}, "note": "Those two gases can't be in equilibrium together. In H₂, water sets a far lower potential for O, which wasn't calculated."}}], "level_(+1/−1)_from_the_conduction_edge_eV": {"r²SCAN": 0.78, "HSE06": 0.57, "DD-PBE0": 0.18, "HISS": 0.23, "HSE06, relaxed": 0.53}, "that_level_with_the_lower_forms_one_hop_away_eV": {"r²SCAN": 1.03, "HSE06": 0.89, "DD-PBE0": 0.49, "HISS": 0.49, "HSE06, relaxed": 0.85}, "stable_charge_at_the_conduction_edge,_before_any_hop": {"r²SCAN": "+1", "HSE06": "+1", "DD-PBE0": "+1", "HISS": "+1", "HSE06, relaxed": "+1"}, "those_methods_agree_on_it": true, "formation_energy_of_this_site's_vacancy_with_no_H,_before_any_settling_elsewhere,_by_charge_eV": {"+2": {"r²SCAN": 3.77, "HSE06": 3.84, "DD-PBE0": 4.66, "HISS": 4.8, "HSE06, relaxed": 3.92}, "0": {"r²SCAN": 3.92, "HSE06": 3.63, "DD-PBE0": 3.71, "HISS": 4.16, "HSE06, relaxed": 3.64}}, "energy_of_filling_it_from_H₂,_for_each_H,_with_electrons_at_the_conduction_edge_eV": {"from charge 0 to +1": {"r²SCAN": -0.36, "HSE06": -0.07, "DD-PBE0": 0.3, "HISS": 0.14, "HSE06, relaxed": -0.04}, "from charge +2 to +1": {"r²SCAN": -0.2, "HSE06": -0.27, "DD-PBE0": -0.65, "HISS": -0.49, "HSE06, relaxed": -0.32}}, "notes": ["At charge −1, in r²SCAN, the highest filled level lies over the conduction edge or within 0.3 eV of it, so in a larger cell the band may take its electrons.", "At charge −1, a start whose charge was trapped further off, and so doesn't count as this defect's, lay 0.3 eV lower in the search.", "At charge −1, a start in which the vacancy or its H went to another place or bonding lay 0.5 eV lower in the search."], "note_on_the_runs": "A run of rough relaxations has up to four, with the time of all and the steps of the longest.", "run_times": ["rough r²SCAN relaxations of a search, in our DFT code, 21 runs (180 atoms): 62 to 848 s each on 8 vCPUs (AMD EPYC).", "relaxations with a learned potential, and not DFT, 2 runs (180 atoms): 4 to 10 s each on one shared H100.", "rough r²SCAN relaxations of a search, in our DFT code, 35 runs (180 atoms): 137 to 3,426 s each on 4 vCPUs (AMD EPYC, Intel Xeon).", "r²SCAN relaxation and single point, in our DFT code, 2 runs (180 atoms): 311 to 325 s each on 8 vCPUs (AMD EPYC).", "single points in HSE06, DD-PBE0, HISS, with the search for lower states, in our DFT code, 2 runs (180 atoms): 44 to 48 s each on one H200.", "HSE06 relaxation and single point, in our DFT code, 2 runs (180 atoms): 23 to 26 s each on one H200.", "r²SCAN force constants by finite differences, in our DFT code, 3 runs (180 atoms): 282 to 344 s each on 8 vCPUs (AMD EPYC).", "single points in HSE06, DD-PBE0, HISS, with the search for lower states, in our DFT code (180 atoms): 44 s on one H100.", "HSE06 relaxation and single point, in our DFT code (180 atoms): 25 s on one H100.", "the molecule O₂ in each method, in our DFT code (2 atoms): 256 s on 8 vCPUs (AMD EPYC).", "the molecule H₂ in each method, in our DFT code (2 atoms): 149 s on 8 vCPUs (AMD EPYC).", "r²SCAN relaxation and single point, in our DFT code (180 atoms): 14 s on one H200.", "single points in r²SCAN, HSE06, DD-PBE0, HISS, with the search for lower states, in our DFT code (180 atoms): 140 s on one H200.", "single points in HSE06, with the search for lower states, in our DFT code (180 atoms): 39 s on one H200."]}